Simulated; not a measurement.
{"pair": "P–Hf", "atomic_numbers": [15, 72], "series": ["Short-range repulsion between P and another atom", "Short-range repulsion between Hf and another atom"], "about": "The energy of two neutral atoms as they're pushed together, over that of the separate atoms in the same method. It sets how an ion scatters and slows in plasma etching, sputtering and implantation. Each value is that of the lowest electronic state found with the nuclei at rest. A real collision can be too fast to stay in that state, and can eject electrons, and in a solid the neighbours change the last few eV.", "method": "All-electron calculations in PySCF, spin-unrestricted, with scalar relativity (spin-free X2C), Gaussian nuclei, density fitting and no spin–orbit coupling. The basis is Dyall's uncontracted all-electron triple-zeta one, to which we added even-tempered diffuse functions, and d and f functions in its gaps. It has no counterpoise correction. Of the functionals, r²SCAN is the main one, and only ωB97M-V has a term for dispersion.", "search": "At each distance r²SCAN searched the spins and the numbers of filled σ, π, δ and φ orbitals, in the like double-zeta basis, with real orbitals and the symmetry C2v. It moved one electron at a time, tried the neighbouring distances' configurations and orbitals, and tried opposite spins on the two atoms. The other methods ranked up to twelve of its configurations within 2 eV of its lowest, in that basis. Its own lowest few and each of theirs were then run in the triple-zeta basis, where each method gives its lowest. They all start from r²SCAN's orbitals, so they can miss a state that it puts higher or lacks, as where Hartree–Fock would part the two spins further, or slide into another of the same symmetry. No solution's stability was tested, so one may be a saddle point, and too high. For each free atom, up to eight within 2 eV were run in every method. A d-block atom was also run from every high-spin filling of its s and d orbitals, and of their hybrids. Under about 100 eV, Hartree–Fock then made a like search of its own for the pair, and gives the lower of its two results. MP2 and CCSD(T) weren't run on that search's states.", "correlated_methods": "CCSD(T) is unrestricted MP2 in the triple-zeta basis, plus the difference between CCSD(T) and MP2 in the double-zeta one, without its highest empty orbitals. For the pair it's the lowest over the configurations that are lowest in r²SCAN, ωB97M-V or MP2. A run with an amplitude over 0.6 has broken down, and isn't counted, for the pair or for an atom. CCSD(T) also needs the same Hartree–Fock determinant in both bases. So under 100 eV it isn't given where a jump in the difference between their MP2 correlation energies suggests otherwise, as at about 0.2% of points. MP2 and CCSD(T) correlate the outer 31 of the 87 electrons, and are given only at distances where a gap still lies between those and the rest. In MP2 tests of four heavy pairs that freeze shallow shells, that raised the repulsion by up to 4% at 20 to 110 eV, and by up to 16% at a few eV.", "formulas": "ZBL, Kr–C and Molière aren't calculations of this pair. They're the general screened Coulomb formulas that simulators of sputtering and implantation use, with the last two on Firsov's screening length, as in SDTrimSP's manual (Mutzke et al., report IPP 2019-02).", "numerical_checks": "A sample of 89 pairs was searched again, about twice as widely. Atoms with open d shells are the hardest to search, and there is one such atom in 39 of those pairs, and two in 14. Of the sample's 1845 distances, the second search was over 0.05 eV lower at 5 (at worst by 0.08 eV, for Mg–La at 2.2 Å, or 4% of its energy of 2.11 eV), and the first at 4 (at worst by 0.12 eV, for Br–Zr at 2 Å, or 7.1% of its energy of -1.67 eV). At 24 test geometries of 12 pairs, a much finer grid, exact integrals on the same density, and dropping fewer nearly dependent functions each moved r²SCAN's repulsion by at most 0.004 eV, and at most 0.7%.", "lab_check": "This sort of pair hasn't been checked against measurements, which we have only for pairs of noble gases. Pairs of noble gases missed our check against 26 curves of 14 pairs, which were fitted to the scattering of fast beams between 1954 and 1974, and mostly come from one review (Leonas, Sov. Phys. Usp. 15, 266 (1973)). At the middles of those curves, from 0.4 to 78 eV, r²SCAN's closest approach is off by a mean 5.4% (the mark was 5%, the signed mean is +3.7% and the worst 13%), CCSD(T)'s by 5.4% and the ZBL formula's by 9.7%. In its changes between pairs, of a mean 0.61 Å, r²SCAN is off by 21% (the mark was a third), with the right sign in 219 of the 222 over 0.1 Å.", "doubts": ["All the methods lack spin–orbit coupling, which is strong in Hf. In rough tests of six pairs with W, Pt, Pb or Bi (smeared r²SCAN without spin, in the double-zeta basis), it raised the repulsion by 8 to 48% at 2 to 5 eV, and moved it by up to 5% near 35 eV, and by at most 0.6% over 200 eV. So the last few eV are probably too low, and the free atom's spin needn't be the real one's.", "Some of these results are doubtful; see the notes after them."], "free_atoms_in_r²SCAN": {"P": {"spin": 3, "highest_filled_level_eV": -6.68}, "Hf": {"spin": 2, "highest_filled_level_eV": -3.78}}, "energies_eV": [{"distance_Å": 0.25, "r²SCAN": 10078.0, "LDA": 10063.3, "PBE0": 10074.5, "ωB97M-V": 10078.4, "Hartree–Fock": 10076.7, "ZBL": 10888.2, "Kr–C": 10256.0, "Molière": 10369.0}, {"distance_Å": 0.3, "r²SCAN": 6393.2, "LDA": 6381.3, "PBE0": 6390.8, "ωB97M-V": 6393.9, "Hartree–Fock": 6393.4, "ZBL": 7027.6, "Kr–C": 6624.4, "Molière": 6966.9}, {"distance_Å": 0.35, "r²SCAN": 4269.8, "LDA": 4259.2, "PBE0": 4268.3, "ωB97M-V": 4270.9, "Hartree–Fock": 4272.9, "ZBL": 4736.8, "Kr–C": 4458.4, "Molière": 4896.3}, {"distance_Å": 0.4, "r²SCAN": 2965.4, "LDA": 2956.0, "PBE0": 2964.3, "ωB97M-V": 2966.9, "Hartree–Fock": 2969.7, "ZBL": 3302.8, "Kr–C": 3097.0, "Molière": 3550.3}, {"distance_Å": 0.45, "r²SCAN": 2108.6, "LDA": 2100.2, "PBE0": 2107.7, "ωB97M-V": 2110.0, "Hartree–Fock": 2112.9, "MP2": 2112.1, "CCSD(T)": 2113.0, "ZBL": 2366.3, "Kr–C": 2206.8, "Molière": 2632.5}, {"distance_Å": 0.5, "r²SCAN": 1519.0, "LDA": 1511.7, "PBE0": 1518.3, "ωB97M-V": 1520.3, "Hartree–Fock": 1523.4, "MP2": 1520.9, "CCSD(T)": 1522.2, "ZBL": 1733.5, "Kr–C": 1606.0, "Molière": 1984.4}, {"distance_Å": 0.6, "r²SCAN": 826.3, "LDA": 820.6, "PBE0": 826.0, "ωB97M-V": 827.3, "Hartree–Fock": 830.1, "MP2": 826.3, "CCSD(T)": 827.9, "ZBL": 979.9, "Kr–C": 895.1, "Molière": 1167.4}, {"distance_Å": 0.7, "r²SCAN": 485.4, "LDA": 480.6, "PBE0": 485.4, "ωB97M-V": 486.3, "Hartree–Fock": 489.9, "MP2": 485.1, "CCSD(T)": 486.7, "ZBL": 583.7, "Kr–C": 525.8, "Molière": 709.1}, {"distance_Å": 0.8, "r²SCAN": 300.9, "LDA": 296.9, "PBE0": 301.3, "ωB97M-V": 302.0, "Hartree–Fock": 306.6, "MP2": 300.8, "CCSD(T)": 302.6, "ZBL": 361.4, "Kr–C": 321.1, "Molière": 440.3}, {"distance_Å": 0.9, "r²SCAN": 190.2, "LDA": 186.7, "PBE0": 190.6, "ωB97M-V": 191.2, "Hartree–Fock": 196.1, "MP2": 190.0, "CCSD(T)": 191.9, "ZBL": 230.7, "Kr–C": 201.9, "Molière": 277.9}, {"distance_Å": 1.0, "r²SCAN": 119.5, "LDA": 116.7, "PBE0": 120.1, "ωB97M-V": 120.8, "Hartree–Fock": 125.2, "MP2": 119.5, "CCSD(T)": 121.2, "ZBL": 151.0, "Kr–C": 129.7, "Molière": 177.6}, {"distance_Å": 1.1, "r²SCAN": 75.4, "LDA": 73.03, "PBE0": 75.91, "ωB97M-V": 76.49, "Hartree–Fock": 80.49, "MP2": 75.24, "CCSD(T)": 76.87, "ZBL": 100.9, "Kr–C": 84.71, "Molière": 114.6}, {"distance_Å": 1.2, "r²SCAN": 48.1, "LDA": 45.92, "PBE0": 48.56, "ωB97M-V": 48.8, "Hartree–Fock": 52.71, "MP2": 47.95, "CCSD(T)": 49.17, "ZBL": 68.73, "Kr–C": 56.04, "Molière": 74.62}, {"distance_Å": 1.3, "r²SCAN": 30.85, "LDA": 28.81, "PBE0": 31.24, "ωB97M-V": 31.36, "Hartree–Fock": 34.91, "MP2": 30.87, "CCSD(T)": 31.77, "ZBL": 47.63, "Kr–C": 37.44, "Molière": 48.92}, {"distance_Å": 1.4, "r²SCAN": 19.14, "LDA": 17.21, "PBE0": 19.4, "ωB97M-V": 19.44, "Hartree–Fock": 23.05, "MP2": 19.02, "CCSD(T)": 19.83, "ZBL": 33.52, "Kr–C": 25.22, "Molière": 32.26}, {"distance_Å": 1.5, "r²SCAN": 11.29, "LDA": 9.423, "PBE0": 11.44, "ωB97M-V": 11.48, "Hartree–Fock": 15.13, "MP2": 11.05, "CCSD(T)": 11.83, "ZBL": 23.94, "Kr–C": 17.09, "Molière": 21.38}, {"distance_Å": 1.6, "r²SCAN": 5.764, "LDA": 4.044, "PBE0": 5.877, "ωB97M-V": 5.99, "Hartree–Fock": 9.47, "MP2": 5.75, "CCSD(T)": 6.324, "ZBL": 17.32, "Kr–C": 11.65, "Molière": 14.23}, {"distance_Å": 1.8, "r²SCAN": -0.829, "LDA": -2.326, "PBE0": -0.739, "ωB97M-V": -0.495, "Hartree–Fock": 2.661, "MP2": -0.839, "CCSD(T)": -0.248, "ZBL": 9.389, "Kr–C": 5.479, "Molière": 6.381}, {"distance_Å": 2.0, "r²SCAN": -3.432, "LDA": -4.838, "PBE0": -3.367, "ωB97M-V": -3.082, "Hartree–Fock": -0.107, "MP2": -3.574, "CCSD(T)": -3.04, "ZBL": 5.294, "Kr–C": 2.613, "Molière": 2.896}], "closest_approach": {"about": "The turning point of a head-on collision with that energy in the centre-of-mass frame, by interpolating each method's energies.", "values": [{"energy_eV": 1, "distance_Å": {"r²SCAN": 1.724, "LDA": 1.675, "PBE0": 1.728, "ωB97M-V": 1.735, "Hartree–Fock": 1.874, "MP2": 1.725, "CCSD(T)": 1.746, "ZBL": 2.645, "Kr–C": 2.264, "Molière": 2.273}, "formulas'_errors_in_%_of_r²SCAN's_distance": {"ZBL": 53.4, "Kr–C": 31.3, "Molière": 31.8}, "of_the_methods_but_Hartree–Fock": {"spread_in_%_of_r²SCAN's_distance": 4.1, "against_ZBL": "all stop the atoms closer together"}}, {"energy_eV": 3, "distance_Å": {"r²SCAN": 1.665, "LDA": 1.624, "PBE0": 1.668, "ωB97M-V": 1.672, "Hartree–Fock": 1.787, "MP2": 1.666, "CCSD(T)": 1.681, "ZBL": 2.21, "Kr–C": 1.962, "Molière": 1.991}, "formulas'_errors_in_%_of_r²SCAN's_distance": {"ZBL": 32.7, "Kr–C": 17.9, "Molière": 19.6}, "of_the_methods_but_Hartree–Fock": {"spread_in_%_of_r²SCAN's_distance": 3.4, "against_ZBL": "all stop the atoms closer together"}}, {"energy_eV": 10, "distance_Å": {"r²SCAN": 1.52, "LDA": 1.491, "PBE0": 1.523, "ωB97M-V": 1.524, "Hartree–Fock": 1.59, "MP2": 1.517, "CCSD(T)": 1.529, "ZBL": 1.779, "Kr–C": 1.64, "Molière": 1.688}, "formulas'_errors_in_%_of_r²SCAN's_distance": {"ZBL": 17.0, "Kr–C": 7.9, "Molière": 11.0}, "of_the_methods_but_Hartree–Fock": {"spread_in_%_of_r²SCAN's_distance": 2.5, "against_ZBL": "all stop the atoms closer together"}}, {"energy_eV": 30, "distance_Å": {"r²SCAN": 1.306, "LDA": 1.292, "PBE0": 1.309, "ωB97M-V": 1.31, "Hartree–Fock": 1.337, "MP2": 1.306, "CCSD(T)": 1.313, "ZBL": 1.433, "Kr–C": 1.356, "Molière": 1.418}, "formulas'_errors_in_%_of_r²SCAN's_distance": {"ZBL": 9.7, "Kr–C": 3.8, "Molière": 8.5}, "of_the_methods_but_Hartree–Fock": {"spread_in_%_of_r²SCAN's_distance": 1.6, "against_ZBL": "all stop the atoms closer together"}}, {"energy_eV": 100, "distance_Å": {"r²SCAN": 1.039, "LDA": 1.033, "PBE0": 1.04, "ωB97M-V": 1.041, "Hartree–Fock": 1.05, "MP2": 1.038, "CCSD(T)": 1.042, "ZBL": 1.102, "Kr–C": 1.061, "Molière": 1.132}, "formulas'_errors_in_%_of_r²SCAN's_distance": {"ZBL": 6.1, "Kr–C": 2.1, "Molière": 9.0}, "of_the_methods_but_Hartree–Fock": {"spread_in_%_of_r²SCAN's_distance": 0.9, "against_ZBL": "all stop the atoms closer together"}}, {"energy_eV": 300, "distance_Å": {"r²SCAN": 0.801, "LDA": 0.798, "PBE0": 0.801, "ωB97M-V": 0.801, "Hartree–Fock": 0.805, "MP2": 0.801, "CCSD(T)": 0.802, "ZBL": 0.841, "Kr–C": 0.814, "Molière": 0.883}, "formulas'_errors_in_%_of_r²SCAN's_distance": {"ZBL": 5.0, "Kr–C": 1.7, "Molière": 10.3}, "of_the_methods_but_Hartree–Fock": {"spread_in_%_of_r²SCAN's_distance": 0.5, "against_ZBL": "all stop the atoms closer together"}}, {"energy_eV": 1000, "distance_Å": {"r²SCAN": 0.567, "LDA": 0.566, "PBE0": 0.567, "ωB97M-V": 0.567, "Hartree–Fock": 0.568, "MP2": 0.567, "CCSD(T)": 0.568, "ZBL": 0.596, "Kr–C": 0.58, "Molière": 0.63}, "formulas'_errors_in_%_of_r²SCAN's_distance": {"ZBL": 5.1, "Kr–C": 2.3, "Molière": 11.2}, "of_the_methods_but_Hartree–Fock": {"spread_in_%_of_r²SCAN's_distance": 0.2, "against_ZBL": "all stop the atoms closer together"}}, {"energy_eV": 3000, "distance_Å": {"r²SCAN": 0.3984, "LDA": 0.3979, "PBE0": 0.3983, "ωB97M-V": 0.3984, "Hartree–Fock": 0.3986, "ZBL": 0.414, "Kr–C": 0.4046, "Molière": 0.4278}, "formulas'_errors_in_%_of_r²SCAN's_distance": {"ZBL": 3.9, "Kr–C": 1.6, "Molière": 7.4}, "of_the_methods_but_Hartree–Fock": {"spread_in_%_of_r²SCAN's_distance": 0.1, "against_ZBL": "all stop the atoms closer together"}}]}, "momentum_transfer_cross_section": {"about": "The classical scattering integral of 1 − cos θ over the impact area, at that energy in the centre-of-mass frame, by our own quadrature. A calculated curve counts only where it's positive, so the pair's attraction is left out. The nuclear stopping is the energy that the moving atom loses to one at rest, integrated over the impact area, and so is that area times half its loss in a head-on collision. It's for the elements' mean masses, and leaves out electronic stopping.", "values": [{"energy_eV": 100, "area_Å²": {"r²SCAN": 3.96, "LDA": 3.91, "PBE0": 3.97, "ωB97M-V": 3.98, "Hartree–Fock": 4.06, "MP2": 3.96, "CCSD(T)": 3.99, "ZBL": 4.47, "Kr–C": 4.12, "Molière": 4.62}, "formulas'_errors_in_%_of_r²SCAN's_area": {"ZBL": 13.0, "Kr–C": 4.0, "Molière": 16.7}, "nuclear_stopping": {"P on Hf": {"energy_in_the_laboratory_eV": 117, "eV_Å²": {"r²SCAN": 117.0, "ZBL": 132.0}}, "Hf on P": {"energy_in_the_laboratory_eV": 676, "eV_Å²": {"r²SCAN": 675.0, "ZBL": 763.0}}}}, {"energy_eV": 300, "area_Å²": {"r²SCAN": 2.44, "LDA": 2.42, "PBE0": 2.45, "ωB97M-V": 2.45, "Hartree–Fock": 2.47, "MP2": 2.44, "CCSD(T)": 2.45, "ZBL": 2.67, "Kr–C": 2.5, "Molière": 2.91}, "formulas'_errors_in_%_of_r²SCAN's_area": {"ZBL": 9.5, "Kr–C": 2.5, "Molière": 19.2}, "nuclear_stopping": {"P on Hf": {"energy_in_the_laboratory_eV": 352, "eV_Å²": {"r²SCAN": 217.0, "ZBL": 237.0}}, "Hf on P": {"energy_in_the_laboratory_eV": 2029, "eV_Å²": {"r²SCAN": 1250.0, "ZBL": 1370.0}}}}, {"energy_eV": 1000, "area_Å²": {"r²SCAN": 1.27, "LDA": 1.26, "PBE0": 1.27, "ωB97M-V": 1.27, "Hartree–Fock": 1.27, "MP2": 1.27, "CCSD(T)": 1.27, "ZBL": 1.4, "Kr–C": 1.32, "Molière": 1.57}, "formulas'_errors_in_%_of_r²SCAN's_area": {"ZBL": 10.3, "Kr–C": 4.2, "Molière": 23.7}, "nuclear_stopping": {"P on Hf": {"energy_in_the_laboratory_eV": 1174, "eV_Å²": {"r²SCAN": 376.0, "ZBL": 414.0}}, "Hf on P": {"energy_in_the_laboratory_eV": 6763, "eV_Å²": {"r²SCAN": 2160.0, "ZBL": 2390.0}}}}, {"energy_eV": 3000, "area_Å²": {"r²SCAN": 0.65, "LDA": 0.649, "PBE0": 0.65, "ωB97M-V": 0.65, "Hartree–Fock": 0.651, "ZBL": 0.707, "Kr–C": 0.673, "Molière": 0.778}, "formulas'_errors_in_%_of_r²SCAN's_area": {"ZBL": 8.7, "Kr–C": 3.5, "Molière": 19.6}, "nuclear_stopping": {"P on Hf": {"energy_in_the_laboratory_eV": 3521, "eV_Å²": {"r²SCAN": 577.0, "ZBL": 627.0}}, "Hf on P": {"energy_in_the_laboratory_eV": 20288, "eV_Å²": {"r²SCAN": 3320.0, "ZBL": 3610.0}}}}]}, "electronic_states": {"about": "In r²SCAN. The screening is the energy as a share of the bare nuclei's repulsion. The spin is the excess of electrons with one spin over those with the other, or 2S. Where S² is well over S(S + 1), the determinant mixes several spin states, and its spin needn't be the true ground state's. Other methods' spins are given where their lowest configuration's differs. A dipole is positive if the second atom's end is. The next configuration's energy is over the lowest's, and is given only where one that was run lies within 1 eV. It has to differ in its numbers of σ, π, δ or φ electrons, or of doubly filled orbitals.", "values": [{"distance_Å": 0.25, "screening": 0.162, "electrons": "32 σ, 35 π, 16 δ, 4 φ", "spin": 1, "S²": 0.77, "highest_filled_level_eV": -4.07, "dipole_D": 3.21, "spin_in_other_methods": {"Hartree–Fock": 3}, "next_configuration_eV": 0.08, "starts_tried": 10}, {"distance_Å": 0.3, "screening": 0.123, "electrons": "32 σ, 35 π, 16 δ, 4 φ", "spin": 1, "S²": 0.77, "highest_filled_level_eV": -4.49, "dipole_D": 2.08, "starts_tried": 10}, {"distance_Å": 0.35, "screening": 0.0961, "electrons": "32 σ, 35 π, 16 δ, 4 φ", "spin": 1, "S²": 0.76, "highest_filled_level_eV": -5.02, "dipole_D": 0.82, "next_configuration_eV": 0.83, "starts_tried": 6}, {"distance_Å": 0.4, "screening": 0.0763, "electrons": "31 σ, 36 π, 16 δ, 4 φ", "spin": 1, "S²": 0.75, "highest_filled_level_eV": -4.56, "dipole_D": 2.31, "starts_tried": 11}, {"distance_Å": 0.45, "screening": 0.061, "electrons": "31 σ, 36 π, 16 δ, 4 φ", "spin": 1, "S²": 0.75, "highest_filled_level_eV": -4.46, "dipole_D": 0.3, "starts_tried": 9}, {"distance_Å": 0.5, "screening": 0.0488, "electrons": "31 σ, 36 π, 16 δ, 4 φ", "spin": 1, "S²": 0.75, "highest_filled_level_eV": -4.35, "dipole_D": 2.69, "next_configuration_eV": 0.96, "starts_tried": 11}, {"distance_Å": 0.6, "screening": 0.0319, "electrons": "32 σ, 35 π, 16 δ, 4 φ", "spin": 1, "S²": 0.75, "highest_filled_level_eV": -4.47, "dipole_D": 3.49, "starts_tried": 14}, {"distance_Å": 0.7, "screening": 0.0218, "electrons": "32 σ, 35 π, 16 δ, 4 φ", "spin": 1, "S²": 0.76, "highest_filled_level_eV": -4.83, "dipole_D": 3.37, "next_configuration_eV": 0.18, "starts_tried": 19}, {"distance_Å": 0.8, "screening": 0.0155, "electrons": "32 σ, 36 π, 15 δ, 4 φ", "spin": 1, "S²": 0.75, "highest_filled_level_eV": -4.35, "dipole_D": 3.18, "starts_tried": 14}, {"distance_Å": 0.9, "screening": 0.011, "electrons": "32 σ, 36 π, 15 δ, 4 φ", "spin": 1, "S²": 0.75, "highest_filled_level_eV": -3.25, "dipole_D": 2.82, "spin_in_other_methods": {"Hartree–Fock": 3}, "next_configuration_eV": 0.03, "starts_tried": 19}, {"distance_Å": 1.0, "screening": 0.00769, "electrons": "33 σ, 36 π, 14 δ, 4 φ", "spin": 3, "S²": 3.76, "highest_filled_level_eV": -4.26, "dipole_D": 1.73, "starts_tried": 17}, {"distance_Å": 1.1, "screening": 0.00533, "electrons": "33 σ, 36 π, 14 δ, 4 φ", "spin": 3, "S²": 3.76, "highest_filled_level_eV": -3.79, "dipole_D": 1.92, "next_configuration_eV": 0.85, "starts_tried": 18}, {"distance_Å": 1.2, "screening": 0.00371, "electrons": "33 σ, 36 π, 14 δ, 4 φ", "spin": 3, "S²": 3.76, "highest_filled_level_eV": -3.28, "dipole_D": 1.93, "spin_in_other_methods": {"LDA": 1, "ωB97M-V": 1, "CCSD(T)": 1}, "next_configuration_eV": 0.02, "starts_tried": 51}, {"distance_Å": 1.3, "screening": 0.00258, "electrons": "34 σ, 36 π, 13 δ, 4 φ", "spin": 1, "S²": 1.25, "highest_filled_level_eV": -4.0, "dipole_D": -0.53, "spin_in_other_methods": {"Hartree–Fock": 3}, "next_configuration_eV": 0.07, "starts_tried": 52}, {"distance_Å": 1.4, "screening": 0.00172, "electrons": "35 σ, 36 π, 12 δ, 4 φ", "spin": 1, "S²": 1.41, "highest_filled_level_eV": -4.27, "dipole_D": -0.1, "spin_in_other_methods": {"Hartree–Fock": 3}, "next_configuration_eV": 0.11, "starts_tried": 48}, {"distance_Å": 1.5, "screening": 0.00109, "electrons": "35 σ, 36 π, 12 δ, 4 φ", "spin": 1, "S²": 1.25, "highest_filled_level_eV": -4.4, "dipole_D": 0.6, "next_configuration_eV": 0.27, "starts_tried": 47}, {"distance_Å": 1.6, "screening": 0.000593, "electrons": "35 σ, 36 π, 12 δ, 4 φ", "spin": 1, "S²": 0.76, "highest_filled_level_eV": -4.41, "dipole_D": 1.43, "next_configuration_eV": 0.62, "starts_tried": 41}, {"distance_Å": 1.8, "screening": -9.6e-05, "electrons": "35 σ, 36 π, 12 δ, 4 φ", "spin": 1, "S²": 0.76, "highest_filled_level_eV": -4.83, "dipole_D": 3.43, "starts_tried": 40}, {"distance_Å": 2.0, "screening": -0.000441, "electrons": "35 σ, 36 π, 12 δ, 4 φ", "spin": 1, "S²": 0.76, "highest_filled_level_eV": -4.91, "dipole_D": 4.46, "starts_tried": 37}]}, "convergence_with_the_basis": [{"distance_Å": 0.4, "r²SCAN_eV": {"double_zeta": 3000.4, "triple_zeta": 2965.4, "quadruple_zeta": 2961.2}, "triple_over_quadruple_in_%": 0.1}, {"distance_Å": 0.8, "r²SCAN_eV": {"double_zeta": 306.2, "triple_zeta": 300.9, "quadruple_zeta": 300.1}, "triple_over_quadruple_in_%": 0.3}, {"distance_Å": 1.3, "r²SCAN_eV": {"double_zeta": 31.44, "triple_zeta": 30.85, "quadruple_zeta": 30.64}, "triple_over_quadruple_in_%": 0.7}, {"distance_Å": 1.6, "r²SCAN_eV": {"double_zeta": 5.957, "triple_zeta": 5.764, "quadruple_zeta": 5.714}, "triple_over_quadruple_in_%": 0.9}], "against_VASP": {"about": "How close VASP's PAW files can come. These are other runs than those above: r²SCAN without spin and with Fermi smearing of 0.3 eV, for the pair and its atoms, so that both codes treat spin and occupations alike. The values are free energies. VASP had its PBE-made files, a cubic box of 11 Å and the stated cutoff. Its error is against PySCF with all electrons, and includes those of its frozen cores, its overlapping spheres, its cutoff and its box, and that of PySCF's basis. The box's reached 3.5% in tests with Cs, at 3 eV. VASP's error is given as a percentage only where the all-electron repulsion is over 3 eV. A null is a run that didn't converge or finish, as VASP's may not where its spheres overlap far.", "values": [{"distance_Å": 0.9, "all_electrons_eV": 188.5, "VASP_eV": {"P and Hf at 400 eV": 69.9, "P and Hf_pv at 400 eV": 109.5, "P_h and Hf_sv_GW at 900 eV": 170.3}, "error_in_%": {"P and Hf at 400 eV": -62.9, "P and Hf_pv at 400 eV": -41.9, "P_h and Hf_sv_GW at 900 eV": -9.6}}, {"distance_Å": 1.0, "all_electrons_eV": 118.5, "VASP_eV": {"P and Hf at 400 eV": 51.38, "P and Hf_pv at 400 eV": 75.53, "P_h and Hf_sv_GW at 900 eV": 110.7}, "error_in_%": {"P and Hf at 400 eV": -56.7, "P and Hf_pv at 400 eV": -36.3, "P_h and Hf_sv_GW at 900 eV": -6.6}}, {"distance_Å": 1.1, "all_electrons_eV": 74.4, "VASP_eV": {"P and Hf at 400 eV": 37.74, "P and Hf_pv at 400 eV": 52.17, "P_h and Hf_sv_GW at 900 eV": 71.38}, "error_in_%": {"P and Hf at 400 eV": -49.3, "P and Hf_pv at 400 eV": -29.9, "P_h and Hf_sv_GW at 900 eV": -4.1}}, {"distance_Å": 1.2, "all_electrons_eV": 46.74, "VASP_eV": {"P and Hf at 400 eV": 27.77, "P and Hf_pv at 400 eV": 35.98, "P_h and Hf_sv_GW at 900 eV": 45.78}, "error_in_%": {"P and Hf at 400 eV": -40.6, "P and Hf_pv at 400 eV": -23.0, "P_h and Hf_sv_GW at 900 eV": -2.0}}, {"distance_Å": 1.3, "all_electrons_eV": 29.35, "VASP_eV": {"P and Hf at 400 eV": 20.22, "P and Hf_pv at 400 eV": 24.49, "P_h and Hf_sv_GW at 900 eV": 29.21}, "error_in_%": {"P and Hf at 400 eV": -31.1, "P and Hf_pv at 400 eV": -16.6, "P_h and Hf_sv_GW at 900 eV": -0.5}}, {"distance_Å": 1.4, "all_electrons_eV": 17.88, "VASP_eV": {"P and Hf at 400 eV": 14.0, "P and Hf_pv at 400 eV": 15.89, "P_h and Hf_sv_GW at 900 eV": 18.03}, "error_in_%": {"P and Hf at 400 eV": -21.7, "P and Hf_pv at 400 eV": -11.1, "P_h and Hf_sv_GW at 900 eV": 0.9}}, {"distance_Å": 1.5, "all_electrons_eV": 9.871, "VASP_eV": {"P and Hf at 400 eV": 8.48, "P and Hf_pv at 400 eV": 9.152, "P_h and Hf_sv_GW at 900 eV": 10.06}, "error_in_%": {"P and Hf at 400 eV": -14.1, "P and Hf_pv at 400 eV": -7.3, "P_h and Hf_sv_GW at 900 eV": 1.9}}, {"distance_Å": 1.6, "all_electrons_eV": 4.218, "VASP_eV": {"P and Hf at 400 eV": 3.715, "P and Hf_pv at 400 eV": 3.957, "P_h and Hf_sv_GW at 900 eV": 4.345}, "error_in_%": {"P and Hf at 400 eV": -11.9, "P and Hf_pv at 400 eV": -6.2, "P_h and Hf_sv_GW at 900 eV": 3.0}}, {"distance_Å": 1.8, "all_electrons_eV": -2.324, "VASP_eV": {"P and Hf at 400 eV": -2.457, "P and Hf_pv at 400 eV": -2.399, "P_h and Hf_sv_GW at 900 eV": -2.305}}, {"distance_Å": 2.0, "all_electrons_eV": -4.944, "VASP_eV": {"P and Hf at 400 eV": -5.0, "P and Hf_pv at 400 eV": -4.979, "P_h and Hf_sv_GW at 900 eV": -4.951}}, {"distance_Å": 2.2, "all_electrons_eV": -5.543, "VASP_eV": {"P and Hf at 400 eV": -5.534, "P and Hf_pv at 400 eV": -5.546, "P_h and Hf_sv_GW at 900 eV": -5.542}}]}, "notes_on_the_results": {"doubts": ["At 1.2, 1.3 Å a coupled-cluster amplitude is over 0.25, so one determinant describes the pair poorly, and MP2 and CCSD(T) are less sure there."]}, "run_times": ["a free atom's levels in PySCF, in r²SCAN and then Hartree–Fock, to choose its frozen core, 2 runs (1 atoms): 3 to 20 s each on 16 vCPUs (AMD EPYC).", "all-electron runs of a free atom in PySCF: a search of its configurations in r²SCAN, and then LDA, PBE0, ωB97M-V, Hartree–Fock, MP2 and CCSD(T), 2 runs (1 atoms): 6 to 361 s each on 16 vCPUs (AMD EPYC).", "all-electron runs of the pair at each distance in PySCF: a search of its configurations in r²SCAN, and then LDA, PBE0, ωB97M-V, Hartree–Fock, MP2 and CCSD(T) (2 atoms): 7,306 s on 32 vCPUs (Intel Xeon).", "a search of the pair's configurations, in all-electron Hartree–Fock in PySCF (2 atoms): 3,695 s on 16 vCPUs (Intel Xeon).", "all-electron runs of a free atom in PySCF, from each high-spin filling of its s and d orbitals: r²SCAN, LDA, PBE0, ωB97M-V, Hartree–Fock, MP2 and CCSD(T) (1 atoms): 365 s on 16 vCPUs (Intel Xeon).", "a wider search of the pair's configurations, in all-electron r²SCAN in PySCF (2 atoms): 4,537 s on 32 vCPUs (Intel Xeon).", "all-electron r²SCAN single points without spin in PySCF, of the pair and its atoms (2 atoms): 205 s on 16 vCPUs (Intel Xeon)."]}